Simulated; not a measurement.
{"formula": "TaMnCoAl", "space_group": "F-43m", "property": "relaxed structure and formation energy", "method": {"name": "r²SCAN", "program": "dft", "known_error": "On alloys and other crystals with few anions or none in our tests, it missed measured formation enthalpies by 0.05 eV per atom and volumes by 1.5% on average. Its competing phases and elements may have used any of our builds. Put on one zero, their energies agreed within 0.13 meV per atom in nine of ten, but about one magnetic run in fifty ended in another state."}, "notes": ["A learned potential took the relaxation's first steps, and DFT finished it. No distortion of lower symmetry was looked for, except any that an order of spins or orbitals brings, so the crystal may be unstable against one.", "The values with spin–orbit coupling rest on a further run, with no atom moved. All the others leave it out.", "The hull is built from a list of measured and predicted phases of these elements, in the same method. Most of those were relaxed by a learned potential and then loosely by DFT, which in a few left the potential's cell as it was.", "In our tests the cohesive energies of 22 transition metals missed by 0.4 eV per atom on average, and a compound carries its elements' errors in proportion.", "Our list of phases has no other structure of this formula, so none was compared.", "r²SCAN puts the magnetic metals Cr, Fe and Co too low in energy beside many of their compounds, so one that has been made can seem unstable, most of all where that element is among its competing phases. In our tests, the formation energies of CoSb, Co₂P, Zr₂Co, HfCo₂, FeGe, FeSi and Cr₃Si lay about 0.1 to 0.2 eV per atom above measured ones, but those of Pt's alloys with Cr or Fe (CrPt₃, FePt, FePt₃ and Fe₃Pt) lay about as far below.", "In an intermetallic compound, boride, carbide or silicide of a transition metal, the gap in r²SCAN can be too wide as well as too narrow."], "caution": "Some of these results are doubtful; see the notes after them.", "values": {"formation_energy_eV_per_atom": -0.311, "energy_above_hull_meV_per_atom": 59, "cohesive_energy_eV_per_atom": 5.19, "band_gap_eV": 0.45, "gap_is_direct": false, "least_direct_gap_eV": 0.55, "density_g_per_cm3": 10.42, "volume_Å3_per_atom": 12.82, "magnetic_order": "none", "formation_energy_with_spin_orbit_eV_per_atom": -0.315, "band_gap_with_spin_orbit_eV": 0.42, "least_direct_gap_with_spin_orbit_eV": 0.48, "dimensions_of_bonding": 3, "is_polar": false, "nearest_neighbours_Å": {"Mn–Al": 2.55, "Ta–Co": 2.55, "Ta–Mn": 2.55}, "neighbours": {"Ta": "4 Mn at 2.55 Å, 4 Co at 2.55 Å and 6 Al at 2.95 Å", "Mn": "4 Al at 2.55 Å, 4 Ta at 2.55 Å and 6 Co at 2.95 Å", "Co": "4 Ta at 2.55 Å, 4 Al at 2.55 Å and 6 Mn at 2.95 Å", "Al": "4 Mn at 2.55 Å, 4 Co at 2.55 Å and 6 Ta at 2.95 Å"}, "lowest_mixture_of_other_formulas": [{"formula": "Co2TaAl", "space_group": "Fm-3m", "share_of_atoms": 0.5, "formation_energy_eV_per_atom": -0.5, "structure_is_from": "the Materials Project"}, {"formula": "Ta2Mn3Al", "space_group": "P6_3/mmc", "share_of_atoms": 0.375, "formation_energy_eV_per_atom": -0.214, "structure_is_by_analogy": true}, {"formula": "MnAl", "space_group": "P4/mmm", "share_of_atoms": 0.125, "formation_energy_eV_per_atom": -0.324, "structure_is_from": "the Materials Project"}], "energy_above_that_mixture_meV_per_atom": 59}, "structure": {"cell": {"a": 5.898}, "sites": [["Ta", "4a", 0, 0, 0], ["Mn", "4c", 0.25, 0.25, 0.25], ["Co", "4d", 0.75, 0.75, 0.75], ["Al", "4b", 0.5, 0.5, 0.5]], "relaxed_in": "r²SCAN", "before_relaxation": {"source": "a calculated one from the Open Quantum Materials Database", "space_group": "F-43m", "cell": {"a": 5.928}, "sites": [["Ta", "4a", 0, 0, 0], ["Mn", "4c", 0.25, 0.25, 0.25], ["Co", "4d", 0.75, 0.75, 0.75], ["Al", "4b", 0.5, 0.5, 0.5]]}}, "notes_on_the_results": {"notes": ["With a gap as narrow as this crystal's, r²SCAN can put the wrong valley lowest, as it does in Ge.", "The formation energy is relative to bcc Ta, antiferromagnetic δ-Mn (lower in r²SCAN than its usual form), ferromagnetic fcc Co (lower in r²SCAN than its usual form) and fcc Al.", "No moments survive from a start with parallel spins.", "The band gap is indirect, from Γ to X. The least direct gap lies at Γ."]}, "run_times": {"relaxation_and_ground_state": ["The learned potential PET-OMat, first guess at the structure, which DFT may not use (4 atoms): 10 s on 4 vCPUs (AMD EPYC).", "r²SCAN single point, 4 runs (4 atoms): from 5 s (1,024 k-points) to 6 s (6×6×6 k-mesh) on 4 vCPUs, summing to 23 s.", "r²SCAN relaxation (4 atoms, 7×7×7 k-mesh, 4 steps): 6 s on 4 vCPUs (AMD EPYC).", "r²SCAN single point with band energies, 2 runs (4 atoms, 432 k-points): 7 s (bands at 97 k-points) and 8 s (bands at 11 k-points) on 4 vCPUs.", "r²SCAN+SOC single point with band energies (4 atoms, 6×6×6 k-mesh, bands at 7 k-points): 9 s on 4 vCPUs (Intel Xeon).", "Together these used 4.2 vCPU-minutes."]}}